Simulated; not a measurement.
{"formula": "AgBiTeSe", "space_group": "P6_3mc", "property": "refractive index and optical absorption", "method": {"name": "r²SCAN with spin–orbit coupling, by independent particles, with the shift that would give HSE06's gap without the coupling, and without excitons, local fields or phonons", "program": "dft", "known_error": "In our tests it missed 15 measured gaps of compounds of Tl, Pb or Bi by 0.4 eV on average, mostly too low, and eight refractive indices were 4% too high."}, "notes": ["Each transition is smeared by 0.1 eV, which limits how well an onset is placed.", "The remaining notes are on the crystal's structure and ground state.", "The ground state's two gaps alone don't show whether spin–orbit coupling has inverted the bands.", "r²SCAN+rVV10 puts Cu's and Ag's filled d levels too high, so such a compound's gap is typically 0.6 to 1.1 eV too narrow, and can close.", "With spin–orbit coupling a gap in r²SCAN+rVV10 is usually too narrow, unless the bands are inverted, so it needn't be nearer the real one than the gap without."], "caution": "Some of these results are doubtful; see the notes after them.", "values": {"refractive_index_at_long_wavelengths": 4.62, "electronic_permittivity": 21.3, "refractive_index_at_589_nm": 4.12, "refractive_index_at_589_nm_by_polarisation": {"across c": 3.86, "along c": 4.76}, "birefringence_at_long_wavelengths": 1.026, "birefringence_at_589_nm": 0.892, "abbe_number": null, "onset_of_direct_absorption_at_1_per_μm_eV": 0.65, "onset_above_band_gap_eV": 0.1, "onset_of_direct_absorption_at_10_per_μm_eV": 0.95, "direct_absorption_at_589_nm_per_μm": 53, "efficiency_of_an_ideal_solar_cell_0.5_μm_thick_by_direct_absorption_percent": 16.5}, "structure": {"cell": {"a": 4.369, "c": 14.462}, "sites": [["Ag", "2a", 0, 0, 0], ["Bi", "2b", "1/3", "2/3", 0.2229], ["Te", "2b", "1/3", "2/3", 0.5858], ["Se", "2a", 0, 0, 0.3213]], "relaxed_in": "r²SCAN+rVV10", "starting_structure": "a calculated one from the Alexandria database"}, "ground_state": {"method": "r²SCAN+rVV10", "program": "dft", "energy_above_hull_meV_per_atom": 42, "magnetic_order": "none"}, "notes_on_the_results": {"notes": ["Every transition is moved up by 0.23 eV, which without the coupling would make the least direct gap 1.29 eV, as in HSE06. The coupling narrows r²SCAN's least direct gap by 0.74 eV, to 0.32 eV, which the shift makes 0.55 eV. It narrows r²SCAN's band gap by 0.74 eV, and the same change turns the 1.29 eV in HSE06 into 0.55 eV.", "Some polarisation reaches 1 per μm at 0.60 eV, and at 1.02 eV all of them do, a spread of 0.42 eV. By axis, it is first reached at 0.60 eV across c and 1.02 eV along c.", "Up to 8 eV, the mean ε₂, smoothed, has peaks of 21 at 2.2 eV and 4.5 at 7.0 eV.", "Light of 589 nm lies above the direct gap, so the index there is the real part of a complex one, which we haven't tested and which can change fast with the wavelength. The mean index doesn't rise from 656 nm to 486, where it is 4.47 and 3.51, so it has no Abbe number.", "Sunlight (AM1.5G) offers 64.7 mA/cm² above the band gap of 0.55 eV, of which a film 500 nm thick on a mirror, with no reflection at its front, absorbs 62.0. With only the radiative loss of a perfect absorber with that gap, a film's efficiency would be 16.5%.", "Without the coupling, by the same functional and shift, absorption would reach 1 per μm at 1.29 eV, which is at its band gap of 1.29 eV; the spread between polarisations would be 0.28 eV; at 589 nm the absorption would be 44 per μm and the index 4.93; a film's efficiency would be 32.6%.", "The coupling could be strong enough here to have inverted the bands, which this crystal's symmetry wouldn't show. If it has, this isn't an ordinary insulator's spectrum.", "HSE06's own gap with the coupling is 0.44 eV, where this spectrum takes 0.55."]}, "run_times": {"this_property": ["r²SCAN single point, 2 runs (8 atoms): 8 s (54 k-points) and 13 s (243 k-points) on 4 vCPUs (AMD EPYC).", "r²SCAN single point with band energies, 2 runs (8 atoms, 54 k-points): 13 s (bands at 14 k-points) and 21 s (bands at 46 k-points) on 4 vCPUs (AMD EPYC).", "HSE06 single point with band energies (8 atoms, 72 k-points, bands at 4 k-points): 70 s on 16 vCPUs (AMD EPYC).", "r²SCAN+SOC single point with band energies (8 atoms, 54 k-points, with a search for the band edges over many further k-points): 14 s on 16 vCPUs (AMD EPYC).", "r²SCAN+SOC ground state and band symmetries (8 atoms, 72 k-points): 36 s on 16 vCPUs (AMD EPYC).", "r²SCAN+SOC single point with independent-particle optics (8 atoms, 192 k-points, 12,288-point k-mesh for the optics, 86 empty bands): 32 min on 32 vCPUs (AMD EPYC).", "r²SCAN single point with independent-particle optics (8 atoms, 192 k-points, 12,288-point k-mesh for the optics, 43 empty bands): 6.5 min on 16 vCPUs (AMD EPYC).", "r²SCAN single point with independent-particle optics (8 atoms, 98 k-points, 43 empty bands): 5.0 min on 4 vCPUs (AMD EPYC).", "Together these used 20 vCPU-hours."]}}